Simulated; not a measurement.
{"formula": "ThNb3O9", "space_group": "P2_1/m", "property": "relaxed structure and formation energy", "method": {"name": "r²SCAN", "program": "our DFT code", "known_error": "On oxides and halides in our tests, it missed measured formation enthalpies by 0.07 eV per atom and volumes by 1% on average. Its competing phases and elements may have used any of our builds. Put on one zero, their energies agreed within 0.13 meV per atom in nine of ten, but about one magnetic run in fifty ended in another state."}, "notes": ["A learned potential took the relaxation's first steps, and DFT finished it. No distortion of lower symmetry was looked for, except any that an order of spins or orbitals brings, so the crystal may be unstable against one.", "The values with spin–orbit coupling rest on a further run, with no atom moved and the spins started along c. All the others leave it out. In our tests on ThN and ThTe, the coupling raised the formation energy by 0.01 eV per atom in our DFT code, but by 0.06 and 0.03 in VASP.", "The hull is built from a list of measured and predicted phases of these elements, in the same method. Most of those were relaxed by a learned potential and then loosely by DFT, which in a few left the potential's cell as it was.", "In our tests the cohesive energies of 22 transition metals missed by 0.4 eV per atom on average, and a compound carries its elements' errors in proportion.", "In our tests the cohesive energies of Th to Cm missed by up to 1 eV per atom.", "A label such as Nb1 counts that element's sites, in the structure's order.", "The formation energy is relative to fcc Th, bcc Nb and O₂ molecules.", "Our list of phases has no other structure of this formula, so none was compared.", "Thorium has no stable isotope, so this crystal is radioactive.", "Without a U, r²SCAN can turn an insulating oxide or halide with moments into a metal.", "r²SCAN can give a metal moments that are too large, or that the real one lacks, and can choose the wrong order."], "caution": "Some of these results are doubtful; see the notes after them.", "values": {"formation_energy_eV_per_atom": -3.143, "energy_above_hull_meV_per_atom": 32, "cohesive_energy_eV_per_atom": 7.05, "band_gap_eV": 0.0, "states_at_fermi_level_per_eV_per_atom": 0.1, "unenhanced_sommerfeld_coefficient_mJ_per_K2_per_mol_of_atoms": 0.24, "density_g_per_cm3": 6.39, "volume_Å3_per_atom": 13.08, "magnetic_order": "ferromagnetic", "kind_of_order_is_decided_in_this_method": false, "net_moment_μB_per_formula_unit": 1.0, "formation_energy_with_spin_orbit_eV_per_atom": -3.144, "band_gap_with_spin_orbit_eV": 0.0, "states_at_fermi_level_with_spin_orbit_per_eV_per_atom": 0.11, "dimensions_of_bonding": 3, "is_polar": false, "nearest_neighbours_Å": {"Nb–O": 1.8, "Th–O": 2.38}, "neighbours": {"Th": "8 O at 2.38 to 2.51 Å [1 more O at 3.34 Å]", "Nb1 and Nb2": "6 O at 1.80 to 2.30 Å [NbO₆ octahedron, uneven bonds, angles 76 to 109°]", "O1": "2 Nb at 1.95 Å (150° apart)", "O2, O3 and O4": "2 Nb at 1.94 to 2.11 Å (126 to 148° apart) and 1 Th at 2.38 to 2.46 Å", "O5": "2 Nb at 2.08 and 2.30 Å and 2 Th at 2.40 and 2.51 Å", "O6": "2 Nb at 1.80 and 2.05 Å (150° apart)"}, "shortest_distances_of_other_pairs_Å": {"Nb–Nb": 3.45, "Th–Nb": 3.5, "Th–Th": 3.96}, "lowest_mixture_of_other_formulas": [{"formula": "ThNb2O7", "space_group": "C2/m", "share_of_atoms": 0.769, "formation_energy_eV_per_atom": -3.291, "structure_is_by_analogy": true}, {"formula": "NbO2", "space_group": "I4_1/a", "share_of_atoms": 0.231, "formation_energy_eV_per_atom": -2.793, "structure_is_from": "the Materials Project"}], "energy_above_that_mixture_meV_per_atom": 32}, "structure": {"cell": {"a": 5.372, "b": 7.553, "c": 8.388, "beta": 91.73}, "sites": [["Th", "2e", 0.0317, 0.25, 0.4328], ["Nb", "2a", 0, 0, 0], ["Nb", "4f", 0.4713, 0.0097, 0.7039], ["O", "2e", 0.0868, 0.25, 0.9803], ["O", "2e", 0.3427, 0.25, 0.654], ["O", "2e", 0.4309, 0.25, 0.3176], ["O", "4f", 0.1492, 0.5652, 0.7781], ["O", "4f", 0.2574, 0.5392, 0.4658], ["O", "4f", 0.3248, 0.5493, 0.126]], "relaxed_in": "r²SCAN", "before_relaxation": {"source": "a guess, made by putting other elements into another crystal's structure, and relaxing or resizing it with learned potentials", "space_group": "P2_1/m", "cell": {"a": 5.377, "b": 7.543, "c": 8.319, "beta": 92.29}, "sites": [["Th", "2e", 0.033, 0.25, 0.4327], ["Nb", "2a", 0, 0, 0], ["Nb", "4f", 0.4725, 0.0088, 0.7029], ["O", "2e", 0.0856, 0.25, 0.9822], ["O", "2e", 0.345, 0.25, 0.6528], ["O", "2e", 0.4337, 0.25, 0.3165], ["O", "4f", 0.1484, 0.5614, 0.7808], ["O", "4f", 0.2555, 0.538, 0.465], ["O", "4f", 0.3227, 0.5494, 0.1222]]}}, "notes_on_the_results": {"notes": ["The states at the Fermi level are averaged over about 0.1 eV. Its bands overlap so little that this average may be what gives it most of them, so they and the Sommerfeld coefficient are only rough.", "Through its 8 O, Th shares edges with 2 Th and 6 Nb, and corners with 4 Nb. Through its 6 O, Nb1 shares corners with 2 Th and 6 Nb (Nb–O–Nb 126 to 150°). Through its 6 O, Nb2 shares edges with 3 Th and 1 Nb, and corners with 1 Th and 4 Nb (Nb–O–Nb 126 to 150°).", "The relaxed crystal is itself among the listed phases, one built by analogy with a form of PrTa₃O₉.", "The magnetic order is undecided, since the lowest states are too close to rank with confidence.", "It has no gap, as the valence and conduction bands overlap, by at least 0.04 eV.", "With spin–orbit coupling it has no gap, as the valence and conduction bands, of both spins together, overlap by at least 0.04 eV. Without it there is none, as they overlap by at least 0.04 eV. The two overlaps come from different k-points, so a change in them needn't all be the coupling's."]}, "run_times": {"relaxation_and_ground_state": ["The learned potential PET-MAD, first guess at the structure, which DFT may not use (26 atoms): 17 s on 4 vCPUs (Intel Xeon).", "Our DFT code, r²SCAN single point, 2 runs (26 atoms): 29 s (60 k-points, light settings) and 33 s (24 k-points, spin-polarised) on 4 vCPUs (Intel Xeon).", "Our DFT code, r²SCAN single point, 17 runs: from 13 s (26 atoms, 60 k-points, spin-polarised, light settings) to 77 s (52 atoms, 140 k-points, spin-polarised) on 16 vCPUs, summing to 8.6 min.", "Our DFT code, r²SCAN relaxation, 2 runs (26 atoms, 112 k-points, 8 steps): 38 s and 2.3 min (spin-polarised) on 16 vCPUs (Intel Xeon).", "Our DFT code, r²SCAN single point with band energies, 3 runs (26 atoms, 280 k-points, spin-polarised): from 68 s (bands at 25 k-points) to 1.9 min (bands at 176 k-points) on 16 vCPUs (Intel Xeon), summing to 4.2 min.", "Our DFT code, r²SCAN single point with density of states (26 atoms, 60 k-points, 480-point k-mesh for the density of states, spin-polarised): 42 s on 16 vCPUs (Intel Xeon).", "Our DFT code, r²SCAN+SOC single point with density of states (26 atoms, 60 k-points, 480-point k-mesh for the density of states): 3.0 min on 16 vCPUs (Intel Xeon).", "Our DFT code, r²SCAN+SOC single point with band energies (26 atoms, 60 k-points, bands at 18 k-points): 62 s on 16 vCPUs (Intel Xeon).", "Together these used 5.5 vCPU-hours."]}}